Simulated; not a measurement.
{"formula": "K4Cu3F10", "space_group": "I4/mmm", "property": "magnetic ordering temperature, exchange couplings and magnons", "method": {"name": "r²SCAN+U (U = 3 eV on Cu) fit to collinear orders' energies, with a classical Monte Carlo", "program": "The DFT code and UppASD 6.0.2", "known_error": "Our tests had too few crystals with such spins to give its error."}, "notes": ["The couplings are from the energies of collinear orders, with the relaxed crystal held. 13 runs were made, in cells of up to 34 atoms. The k-meshes have 20 to 49 points. The order's distortion, which is averaged out of the structure, is left out of these runs too. It lowers the calculated order, so the model can understate that order's stability and its ordering temperature.", "The Curie–Weiss temperature is much rougher than an ordering temperature, and can have the wrong sign where couplings compete.", "With the same couplings, quantum spins S would have mean-field and Curie–Weiss temperatures (S + 1)/S times as large as these classical ones.", "With a U the couplings and magnons may still be too strong. Classical spins order too low, which can hide that in the temperature.", "An element's sites are numbered as they come in the structure.", "The remaining notes are on the crystal's structure and ground state.", "In our tests on five chlorides and bromides, the gap in r²SCAN with a U was up to 1.5 eV too narrow. We have tested no fluoride, whose gap may be several eV too narrow.", "r²SCAN+U can choose the wrong magnetic order, or give one to a crystal that really has none."], "caution": "The crystal's structure or ground state is in some doubt; see the notes after the results.", "structure": {"cell": {"a": 4.137, "c": 27.82}, "sites": [["K", "4e", 0, 0, 0.3004], ["K", "4e", 0, 0, 0.4323], ["Cu", "2a", 0, 0, 0], ["Cu", "4e", 0, 0, 0.1381], ["F", "4c", 0, 0.5, 0], ["F", "4e", 0, 0, 0.0688], ["F", "4e", 0, 0, 0.2062], ["F", "8g", 0, 0.5, 0.1367]], "relaxed_in": "r²SCAN+U (U = 3 eV on Cu)", "starting_structure": "a calculated one from the Alexandria database"}, "values": {"neel_temperature_K": null}, "ground_state": {"method": "r²SCAN+U", "program": "dft", "energy_above_hull_meV_per_atom": 21, "magnetic_order": "antiferromagnetic"}, "notes_on_the_results": {"notes": ["Without a U, this fit gave KCuF₃ five times its measured temperature, so with spins on Cu none of the figures below is given as a value.", "They are fitted to E = −Σ J e·e over pairs of unit vectors, so a positive J favours parallel spins. There are 7 couplings, out to 6.9 Å, which take in those of longer bonds. The fit misses the energies by 0.07 meV per spin, where those energies span 34 meV per spin. The spins are Cu1 1.0 and Cu2 1.0 μB, by the orders' net moments.", "The chief couplings in meV, each with the first atom's number of such neighbours and how their spins lie: Cu1–Cu2 −22.9 (2 at 3.84 Å, opposed), −0.13 (8 at 5.65 Å, half opposed); Cu1–Cu1 −0.7 (4 at 4.14 Å, half opposed), −0.17 (4 at 5.85 Å, opposed); Cu2–Cu2 −0.7 (4 at 4.14 Å, half opposed), −0.27 (4 at 5.85 Å, opposed), −0.09 (4 at 6.88 Å, half opposed).", "All of one atom's couplings add up to: Cu1 +46.5, Cu2 +24.0 meV. In such a sum each counts as positive where it favours this order. In the model, parallel spins lie 33 meV per spin above this order, with the structure held.", "Cooled in UppASD, the model ends in a spiral or canted state, 0.09 meV per spin below this order. That gain is 0.6% of the cooled state's energy. In that state the Cu2–Cu2 pairs at 4.14 Å that are parallel in this order have a mean cosine of −1.00, and the Cu2–Cu2 pairs at 5.85 Å that are opposed in this order have a mean cosine of +0.99. The gain is under twice what the fit misses its own energies by, so it doesn't show which state is really lower.", "In a classical Monte Carlo (UppASD) it is disordered even at a twenty-fifth of the 130 K of mean field, so no ordering temperature or magnons are given. Its couplings of over a twentieth of the strongest join the spins only into small groups. The Curie–Weiss temperature is −136 K for these classical spins.", "The remaining notes are on the crystal's structure and ground state.", "Learned potentials relaxed some other structures of this formula and put them higher, and DFT didn't calculate them, so one may still be lower.", "In its magnetic order, a distortion strains the crystal by up to 0.4%, which is averaged out in the structure that is given."]}, "run_times": {"this_property": ["r²SCAN+U single point, 5 runs (34 atoms, 36 k-points, spin-polarised): 12 to 20 s each on 16 vCPUs, summing to 73 s.", "r²SCAN+U single point, 8 runs (spin-polarised): from 36 s (17 atoms, 49 k-points) to 2.1 min (34 atoms, 20 k-points) on 4 vCPUs (Intel Xeon), summing to 8.4 min.", "UppASD, classical Heisenberg Monte Carlo temperature scan with the model's ground state (6 spins and 52 couplings per cell, supercells of some thousands of spins): 26 s on 16 vCPUs (AMD EPYC).", "Together these used 60 vCPU-minutes."]}}